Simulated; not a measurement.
{"formula": "LaYNiPd", "space_group": "Amm2", "property": "Bader charges", "method": {"name": "r²SCAN, with Bader's analysis of the density", "program": "our DFT code", "known_error": "In our tests on over 100 crystals, our DFT code's and VASP's mean charges of an element differed by 0.01 e in the median, and by about 0.3 e at most, in perchlorates, where our DFT code's match a calculation with all the electrons."}, "notes": ["A Bader charge is not an oxidation state: in a salt it's usually smaller, and in an alloy it also counts how the atoms share the space.", "Our own script averages the atoms' charges, and gives any maximum of the density on a bond between two like atoms of a non-metal or metalloid to those atoms.", "Electrons between the atoms, as in an electride, count as an atom's unless the density has a maximum there."], "values": {"mean_charges_e": {"La": 1.25, "Y": 1.56, "Ni": -1.28, "Pd": -1.53}, "mean_basin_volumes_Å3": {"La": 23.0, "Y": 17.2, "Ni": 23.7, "Pd": 26.8}}, "structure": {"cell": {"a": 4.566, "b": 3.838, "c": 10.358}, "sites": [["La", "2a", 0, 0, 0], ["Y", "2b", 0.5, 0, 0.277], ["Ni", "2a", 0, 0, 0.7257], ["Pd", "2b", 0.5, 0, 0.5662]], "relaxed_in": "r²SCAN", "starting_structure": "a calculated one from the Alexandria database"}, "ground_state": {"method": "r²SCAN", "program": "our DFT code", "energy_above_hull_meV_per_atom": 41, "magnetic_order": "none"}, "run_times": {"this_property": ["Our DFT code, r²SCAN single point with Bader charges (4 atoms, 2,352 k-points): 61 s on 4 vCPUs (AMD EPYC)."]}}